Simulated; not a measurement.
{"formula": "Pt2Zn", "space_group": "I4/mmm", "property": "orbital make-up of the electronic states", "method": {"name": "r²SCAN, with Löwdin's projections of the states", "program": "our DFT code", "known_error": "In our tests on 61 crystals, our DFT code and VASP agreed within 0.05 eV on a centre and 1 point on a share nine times in ten, but another choice of orbitals often changes a share by 10 to 60% of itself, and typically moves a centre by 0.1 eV, or by 0.3 for an early metal's d and 0.7 for a metal's p."}, "notes": ["Our DFT code projects the states on free atoms' orbitals, made orthogonal by Löwdin's method, and our own script averages over energy, so counts and shares are approximate.", "A shell's centre is the mean energy of the middle 80% of its filled states, over all its element's atoms, and its marks are the means around their 10% and 90% points. Its count includes its share of the bonds, so a formally empty shell has one too.", "In our tests against measurement (in arXiv:1505.05245 and arXiv:2007.11150), r²SCAN put the d states of Zn and Cd 1.6 to 3.2 eV too high.", "Energies are from the Fermi level, and states are counted down to −12 eV, or −17 for Zn 3d. A shell may have gaps between its marks, so its centre is a mean and needn't be a level. Weight in a distant band can pull a mark far out, and the centre too.", "Densities of states are of both spins, and are converged to about 5%, except beside narrow peaks and in dips. Those at the Fermi level are averaged over about 0.1 eV, so beside a steep edge they take in its tail.", "The rest of the states lies in shells that aren't named, such as most elements' outer s, or in no orbital, as between the atoms. Most metals' empty p shells aren't projected on, so their neighbours' counts and shares take in part of that weight.", "These states are calculated without spin–orbit coupling, which would split Pt 5d."], "caution": "The crystal's structure or ground state is in some doubt; see the notes after the results.", "values": {"filled_shells": {"Pt 5d": {"electrons_per_atom": 9.2, "centre_eV": -3.14, "lower_mark_eV": -5.8, "upper_mark_eV": -0.9}, "Zn 3d": {"electrons_per_atom": 10.0, "centre_eV": -7.28, "lower_mark_eV": -7.8, "upper_mark_eV": -6.0}}, "states_at_the_fermi_level_per_eV_per_atom": 0.37, "mean_states_per_eV_per_atom_in_ranges_from_the_fermi_level": {"−1.5 to 0 eV": 0.99, "−0.3 to 0 eV": 0.4, "0 to 0.3 eV": 0.36, "0 to 1.5 eV": 0.3}, "shares_at_the_fermi_level_percent": {"Pt 5d": 71, "Zn 3d": 1, "the rest": 28}, "states_at_the_fermi_level_per_eV_per_atom_of_its_element": {"Pt 5d": 0.39, "Zn 3d": 0.011}}, "structure": {"cell": {"a": 2.791, "c": 11.187}, "sites": [["Pt", "4e", 0, 0, 0.3417], ["Zn", "2a", 0, 0, 0]], "relaxed_in": "r²SCAN", "starting_structure": "a calculated one, made by putting other elements into a structure from the Materials Project or the Crystallography Open Database and relaxing it with the learned potential PET-OMat"}, "ground_state": {"method": "r²SCAN", "program": "our DFT code", "energy_above_hull_meV_per_atom": 17, "magnetic_order": "none"}, "notes_on_the_results": {"notes": ["Within 1.5 eV of the Fermi level the density of states, per eV and atom and averaged over about 0.1 eV, is highest (1.53) at −1.05 eV. Within 1.5 eV of the Fermi level it is lowest (0.24) at the upper end of that range.", "The remaining notes are on the crystal's structure and ground state.", "Another structure of this formula, one built by analogy with a form of Pd₂Zn, in space group Pnma, lies 12 meV per atom below the crystal."]}, "run_times": {"this_property": ["Our DFT code, r²SCAN single point with density of states (3 atoms, 13×13×13 k-mesh, 24×24×24 k-mesh for the density of states): 39 s on 4 vCPUs (Intel Xeon)."]}}